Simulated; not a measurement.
{"formula": "C14H6Cl2F4N6", "space_group": "P2_1/c", "property": "effective masses", "method": {"name": "r²SCAN+rVV10 without spin–orbit coupling or phonons, as the bare bands' conductivity masses, averaged over each edge's carriers at 300 K", "program": "The DFT code and BoltzTraP2 26.3.1", "known_error": "We have no test on crystals of molecules or on bands as narrow as its electrons', whose masses depend strongly on the functional, and whose real carriers often hop as small polarons."}, "notes": ["A carrier's mass is the harmonic mean over directions.", "The distance to the next band is the least at one k-point, among the states within 0.1 eV of the edge.", "A density-of-states mass gives the effective density of states at 300 K, and can lie under the conductivity mass where a band isn't parabolic.", "Coordinates of k are in the reciprocal axes of the conventional cell.", "The remaining notes are on the crystal's structure and ground state.", "In a crystal of molecules, the gap in r²SCAN+rVV10 was typically 35 to 45% narrower than by G₀W₀ in our tests."], "structure": {"cell": {"a": 7.088, "b": 12.457, "c": 10.626, "beta": 130.68}, "sites": [["C", "4e", 0.0326, 0.2233, 0.3751], ["C", "4e", 0.077, 0.6732, 0.0688], ["C", "4e", 0.2437, 0.0062, 0.8894], ["C", "4e", 0.2519, 0.0963, 0.68], ["C", "4e", 0.3345, 0.688, 0.2018], ["C", "4e", 0.3694, 0.5413, 0.5425], ["C", "4e", 0.3703, 0.0494, 0.8408], ["H", "4e", 0.1344, 0.6905, 0.846], ["H", "4e", 0.2262, 0.2368, 0.4365], ["H", "4e", 0.3711, 0.1066, 0.6494], ["N", "4e", 0.0219, 0.1253, 0.5794], ["N", "4e", 0.154, 0.7391, 0.7768], ["N", "4e", 0.3819, 0.7403, 0.328], ["Cl", "4e", 0.4305, 0.144, 0.2913], ["F", "4e", 0.0041, 0.5058, 0.7143], ["F", "4e", 0.2346, 0.5825, 0.5777]], "relaxed_in": "r²SCAN+rVV10", "starting_structure": "a measured one from the Crystallography Open Database"}, "values": {"electron_mass_mₑ": 16, "electron_masses_by_direction_mₑ": {"at 6° from the normal to the ab plane": 12, "along b": 14, "at 6° from a": 39}, "electron_density_of_states_mass_mₑ": 12, "effective_density_of_conduction_states_at_300_K_per_cm3": 1e+21, "conduction_bottom_at": "zone-boundary point k = (0.5, 0, 0)", "distance_to_the_next_conduction_band_eV": 0.0, "hole_mass_mₑ": 2.2, "hole_masses_by_direction_mₑ": {"normal to the ab plane": 0.76, "along b": 24, "along a": 50}, "hole_density_of_states_mass_mₑ": 4.9, "effective_density_of_valence_states_at_300_K_per_cm3": 2.8e+20, "valence_top_at": "zone-boundary point k = (0.5, 0, 0)", "distance_to_the_next_valence_band_eV": 0.0}, "ground_state": {"method": "r²SCAN+rVV10", "program": "dft", "energy_above_hull_meV_per_atom": 345, "magnetic_order": "none"}, "notes_on_the_results": {"notes": ["The remaining notes are on the crystal's structure and ground state.", "Its volume ends 6% smaller than in the measured structure from which it began. The calculation leaves out thermal and zero-point expansion."]}, "run_times": {"this_property": ["r²SCAN+rVV10 single point with band energies, 6 runs (64 atoms, 18 k-points): from 11 s (bands at 1 k-point) to 2.5 min (bands at 182 k-points) on 16 vCPUs (Intel Xeon), summing to 8.7 min.", "BoltzTraP2, band interpolation and Boltzmann transport (64 atoms, 4 bands, 441 irreducible k-points): 2 s on 4 vCPUs (Intel Xeon).", "Together these used 2.3 vCPU-hours."]}}